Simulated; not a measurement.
{"formula": "CuSi2P3", "space_group": "Cc", "property": "spontaneous polarisation and its reversal", "method": {"name": "r²SCAN, with a search for a non-polar structure from which the Berry phase could be followed, at 0 K", "program": "The DFT code, with our own scripts for that search", "known_error": "The error of these figures isn't known, since our tests against measurement counted no such run."}, "notes": ["Of six far references that were found, DFT was given only the two that a learned potential, PET-OMat, chose after relaxing each itself. No value here is the potential's.", "References were sought only in the crystal's primitive cell. An antipolar order that needs a larger cell wasn't tried, and could lie far lower, even below the crystal.", "The search can miss a real ferroelectric, as in our tests it did NaNO₂, which reverses by turning its groups."], "caution": "Some of these results are doubtful; see the notes after them.", "values": {"spontaneous_polarisation_μC_per_cm2": null, "switching_barrier_upper_bound_meV_per_atom": null, "polar_well_depth_upper_bound_meV_per_atom": null, "ideal_switching_field_upper_bound_MV_per_cm": null}, "structure": {"cell": {"a": 6.383, "b": 11.104, "c": 6.389, "beta": 109.06}, "sites": [["Cu", "4a", 0, 0.0859, 0], ["Si", "4a", 0.0054, 0.249, 0.497], ["Si", "4a", 0.4834, 0.0824, 0.4958], ["P", "4a", 0.1176, 0.0832, 0.3729], ["P", "4a", 0.1245, 0.2526, 0.8769], ["P", "4a", 0.1267, 0.4183, 0.374]], "relaxed_in": "r²SCAN", "starting_structure": "a calculated one from the Alexandria database"}, "ground_state": {"method": "r²SCAN", "program": "dft", "energy_above_hull_meV_per_atom": 0, "magnetic_order": "none"}, "notes_on_the_results": {"notes": ["Those differ slightly, which adds to the error of any difference between the runs, and can by itself fail a check.", "This run failed a check, so its figures are only in these notes, as calculated, and aren't given as values. The non-polar structure that was found is so distant that, without a firm path to it, it says little of the polar well.", "No polarisation or barrier is given. The reference is a non-polar structure halfway to the reversed crystal, but on the way to it the gap closes, or falls under 0.15 eV, in r²SCAN (whose gaps are usually too narrow). Each atom is taken straight to a nearby place of its kind in the reversed copy, so routes on which a group turns far, and most on which layers slide, aren't tried.", "Relaxed with its symmetry held, the reference has space group P-1, and came out 172 meV per atom above the crystal.", "With its own axes and origin, it has a = 6.465 Å, b = 6.497 Å, c = 6.908 Å, alpha = 92.19°, beta = 115.25° and gamma = 119.41°, with Cu at 2i (0.0493, 0.1146, 0.3553), Si at 2i (0.3, 0.7438, 0.2378), Si at 2i (0.4187, 0.6368, 0.8406), P at 2i (0.06, 0.6373, 0.8169), P at 2i (0.3497, 0.2582, 0.7711) and P at 2i (0.4001, 0.13, 0.3414).", "Another reference, in space group P-1, lies 516 meV per atom above the crystal. It gives no polarisation, since it has no gap, or one under 0.15 eV, in r²SCAN (whose gaps are usually too narrow).", "The search found only far references, which take a large shear, or a shift of over 1.2 Å for some atom or 0.56 Å as a root mean square. A real crystal may well not switch by so long a route.", "The remaining notes are on the crystal's structure and ground state.", "At its size, the gap in r²SCAN is typically 20 to 40% too narrow, by our tests, and can be under half the real one."]}, "run_times": {"this_property": ["The learned potential PET-OMat, screening of polarisation-switching paths (12 atoms, 6 paths): 46 s on 4 vCPUs (AMD EPYC).", "r²SCAN relaxation, 5 runs (12 atoms): from 5 s (100 k-points, 2 steps) to 60 s (100 k-points, 19 steps) on 16 vCPUs, summing to 2.8 min.", "r²SCAN single point, 2 runs (12 atoms): 10 s (540 k-points) and 12 s (210 k-points) on 16 vCPUs.", "r²SCAN single point with band energies, 3 runs (12 atoms, 5×5×5 k-mesh): from 10 s (bands at 15 k-points) to 16 s (bands at 323 k-points) on 16 vCPUs (Intel Xeon), summing to 40 s.", "r²SCAN single point with Berry-phase polarisation, 16 runs (12 atoms, 7×7×7 k-mesh): 10 to 54 s each on 16 vCPUs, summing to 6.5 min.", "r²SCAN single point with Berry-phase polarisation (12 atoms, 7×7×7 k-mesh): 31 s on 16 vCPUs (AMD EPYC).", "r²SCAN single point with Berry-phase polarisation, stopped by an error, 2 runs (12 atoms, 7×7×7 k-mesh): 37 to 92 s each on 16 vCPUs.", "Together these used 3.5 vCPU-hours."]}}